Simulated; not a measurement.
{"film": "amorphous InGaZnO₄ of low density (5.53 g/cm³)", "defect": "one added H", "method": "Plane-wave PAW DFT in VASP 6.6.1, with the potentials In_d, Ga_d_GW, Zn, O and H, at 450 eV, in a periodic amorphous cell of about 72 metal atoms, made self-consistent at the one k-point (¼, ¼, ¼). Each run begins with a rough one in PBEsol, which in a charged cell gives a BRMIX warning, as it starts from neutral atoms. Every run is a single point at a structure that r²SCAN relaxed in our DFT code, in a cell that a learned potential had quenched. A defect's structure is a minimum from a search about one site. It needn't be the lowest there, nor its charge the stable one. The cell has one defect for about 100 O, and a uniform background cancels any charge. Its O are matched to the perfect film's by the least movement, which also names any vacant site, and a distance from the defect is from the nearest of that site and its H. r²SCAN and LAK are meta-GGAs, and HSE06 is a screened hybrid. A quadrupole coupling, as NMR sees it, is C_Q = eQV_zz/h, where V_zz is the largest principal value in size of the electric field gradient at the nucleus, with the atoms at rest and no spin. η is that tensor's asymmetry, from 0 to 1, and near 1 the sign of C_Q means little. Q is 2.85783 for ²H, −25.58 for ¹⁷O, 772 for ¹¹⁵In, 107 for ⁷¹Ga and 122 for ⁶⁷Zn, in mb (Pyykkö, Mol. Phys. 116, 1328, 2018), the last good to 8%. The cores are frozen, so their polarisation is left out. The atoms described are any H, any hydroxyl's O, the nearest metal to any H on metal and, where electrons are trapped, the nearby metal or pair of metals whose spheres gain most s electrons in r²SCAN. Beside an H, those must also match the metals that hold the electrons in our DFT code. If that leaves no O or no metal, the most changed one is added, which is that within 4 Å whose 1s level the defect moves most, up or down. In, Ga and Zn count as bonded to O within 2.65, 2.35 and 2.5 Å, and to H within 2.45, 2.2 and 2.25, and H to O within 1.3.", "film's_making": "The film is modelled by 8 cubic, periodic and stoichiometric cells of 168 atoms, with no surface and no hydrogen of their own. A learned potential cooled each from a melt, at 10 K/ps from 1,900 to 700 K, in a swollen box that it then released, which left it less dense, with wider voids. r²SCAN relaxed the cells to zero pressure, though a cube keeps a shear stress of about 1 GPa, and aged them: it put a vacancy (neutral, and +2) or a proton at each O, or a hydride beside each metal atom, relaxed, undid that and relaxed again, and kept any form that was over 0.04 eV lower with no O–O or metal–metal bond. A wider search can still find lower ones. A sputtered or ALD film isn't made so, and its structure may differ.", "known_errors": "Against PySCF's r²SCAN with all electrons in 11 small molecules, the gradients at In, Ga and Zn were on average 10 to 12% too small with the usual potentials, and 2 to 4% with semicore ones, which free the next s and p shells. With either they were about 4% too small at O, and 3% too large at H. In four cells of amorphous InGaZnO₄, semicore potentials raised In's by 10%, Ga's by 9% and Zn's by 4%. No value here is corrected for that. In five defects' cells with the usual potentials, a cutoff of 600 eV or four k-points moved an element's in r²SCAN by under 1% on average. No larger cell was tried, and no second code has repeated a film.", "lab_check": "Against seven measured couplings of Zn, Ga and O in crystalline oxides and hydroxides, r²SCAN's median miss was 20%, which misses our bar of 15%, LAK's 20% and HSE06's 18%. r²SCAN's were 20 to 26% too small at three Ga, 43% at the one Zn, and up to 17% too large at three O. With semicore potentials, which we tried afterwards, its median miss was 18%. We found none at In or H, or in a film.", "series": "Quadrupole couplings: added H atoms in amorphous InGaZnO₄ of low density (5.53 g/cm³)", "cell": {"name": "cell 4, site 86", "atoms_with_no_defect": "In24 Ga24 Zn24 O96", "side_Å": 13.16, "film's_density_g/cm³": 5.53}, "charge": "−1", "hydrogen_is": "H on metal", "atoms_within_4_Å_of_the_defect_or_described_below,_by_their_numbers_in_this_cell,_xyz_in_Å": "H 168: 0.00 0.00 0.00; In 20: 1.76 0.13 -0.41; In 16: -0.83 -1.80 -0.49; O 108: -0.50 1.73 1.65; O 123: 0.76 -1.45 -1.89; O 154: -2.12 -0.88 1.00; O 101: 2.30 -1.00 1.32; O 86: -2.16 -0.75 -1.78; O 85: 2.30 1.88 0.69; In 9: -2.11 0.68 2.39; O 146: -0.25 -3.16 1.02; Zn 50: -3.33 0.12 -0.48; Ga 46: 1.16 2.47 2.03; In 21: -1.34 3.12 0.25; Zn 64: 1.17 -2.35 2.24; O 116: -0.14 3.13 -1.52; O 87: 2.27 1.66 -2.06; O 150: -3.12 1.84 0.46; Ga 31: -0.06 -1.07 -3.52; O 112: 3.45 -0.84 -1.40; In 3: 1.80 3.34 -0.73", "about_this_form": ["This form came from a search for H on metal, which usually isn't the lowest at this charge: in r²SCAN a hydroxyl beside a metal–metal bond is often lower."], "nuclei": [{"nucleus": "²H of atom 168", "is": "an H on metal", "neighbours_(and_how_many_O_each_metal_has)": "In at 1.81 Å (5 O), In at 2.04 Å (5 O); nearest O at 2.44 and 2.50 Å", "C_Q_MHz": {"r²SCAN": 0.049, "LAK": 0.051, "HSE06": 0.05}, "η": {"r²SCAN": 0.45, "LAK": 0.46, "HSE06": 0.45}}, {"nucleus": "¹⁷O of atom 123", "is": "the most changed O within 4 Å", "neighbours_(and_how_many_O_each_metal_has)": "Ga at 1.86 Å (4 O), Zn at 2.03 Å (4 O), In at 2.14 Å (5 O), In at 2.38 Å (5 O)", "from_the_defect_Å": 2.5, "in_the_perfect_film": "Ga at 1.87 Å (4 O), In at 2.09 Å (5 O), In at 2.10 Å (5 O)", "moved_from_there_Å": 0.61, "in_the_perfect_film_in_r²SCAN": {"C_Q_MHz": 5.36, "η": 0.61}, "C_Q_MHz": {"r²SCAN": 3.87, "LAK": 3.61, "HSE06": 4.02}, "η": {"r²SCAN": 0.26, "LAK": 0.32, "HSE06": 0.24}}, {"nucleus": "¹¹⁵In of atom 20", "is": "the nearest metal to an H on metal", "neighbours": "O at 2.14, 2.14, 2.19, 2.31 and 2.38 Å; H at 1.81 Å; nearest metal Zn at 3.17 Å", "from_the_defect_Å": 1.81, "in_the_perfect_film": "O at 2.10, 2.10, 2.11, 2.16 and 2.27 Å; nearest metal Zn at 3.11 Å", "moved_from_there_Å": 0.13, "in_the_perfect_film_in_r²SCAN": {"C_Q_MHz": 255, "η": 0.56}, "C_Q_MHz": {"r²SCAN": -154, "LAK": -156, "HSE06": -160}, "η": {"r²SCAN": 0.3, "LAK": 0.28, "HSE06": 0.28}}], "other_atoms_within_4_Å": {"columns": "the atom (and its neighbours), its distance from the defect in Å, C_Q in MHz in the perfect film in r²SCAN, the same here in r²SCAN, LAK and HSE06, and η here in r²SCAN", "rows": ["In 16 (5 O and 1 H, was 5 O) 2.04 218 165 163 173 0.68", "O 108 (In2Ga) 2.44 3.21 5.67 5.33 5.86 0.56", "O 154 (In3Zn) 2.51 4.04 3.47 3.22 3.69 0.56", "O 101 (InGaZn) 2.84 5.15 4.61 4.23 4.85 0.48", "O 86 (InGaZn) 2.90 2.56 -2.72 -2.53 -2.90 0.91", "O 85 (In2Ga) 3.05 2.44 2.61 2.40 2.77 0.76", "In 9 (5 O) 3.26 268 252 247 267 0.50", "O 146 (In3Zn) 3.33 3.51 3.69 3.50 3.83 0.30", "Zn 50 (5 O) 3.37 -13.3 -10.9 -11.0 -11.4 0.59", "Ga 46 (4 O) 3.40 -25.9 -23.6 -23.6 -24.8 0.87", "In 21 (6 O) 3.40 223 198 196 209 0.92", "Zn 64 (4 O) 3.45 -11.0 10.3 10.4 10.5 0.97", "O 116 (In2Ga) 3.48 4.77 4.95 4.50 5.24 0.36", "O 87 (In2Zn2) 3.48 3.47 3.50 3.21 3.67 0.43", "O 150 (In2Zn3) 3.65 -1.54 -1.59 -1.57 -1.63 0.61", "Ga 31 (4 O) 3.68 13.3 12.2 12.3 12.8 0.83", "O 112 (InGaZn2) 3.82 3.22 -2.75 -2.58 -2.88 0.92", "In 3 (5 O) 3.86 -139 -129 -127 -135 0.45"]}, "run_times": ["r²SCAN ground state, with core levels and field gradients, in VASP, 2 runs (168 to 169 atoms): 605 to 700 s each on 16 vCPUs (AMD EPYC).", "LAK ground state, with core levels and field gradients, in VASP (169 atoms): 705 s on 16 vCPUs (AMD EPYC).", "HSE06 ground state, with core levels and field gradients, in VASP (169 atoms): 2,432 s on 16 vCPUs (AMD EPYC)."]}